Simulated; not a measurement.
{"formula": "Cs2Au2Tl", "space_group": "C2/c", "property": "electric field gradients and quadrupole couplings", "method": {"name": "r²SCAN", "program": "dft", "known_error": "These runs use's own PAW data, which differ from the ground state's."}, "notes": ["The gradients are for atoms at rest. Vzz is the tensor's principal value of largest size. A coupling is the size of eQVzz/h, for the isotope's tabulated quadrupole moment Q (Stone, IAEA, INDC(NDS)-0833, 2021).", "Spin–orbit coupling is left out, which can move the gradients at and beside Au and Tl. In our tests it moved some heavy elements' by next to nothing, and Bi's in Bi₂Se₃ by over half.", "We haven't compared a gradient at Tl with measurement, so the known error doesn't cover it."], "caution": "Some of these results are doubtful; see the notes after them.", "values": {"sites": {"Cs": {"Vzz_1e21_V_per_m2": -9.04, "asymmetry": 0.93, "isotope": "133Cs", "quadrupole_coupling_size_MHz": 0.749, "highest_NQR_line_MHz": 0.146}, "Au": {"Vzz_1e21_V_per_m2": 18.9, "asymmetry": 0.42, "Vzz_axis": "at 90° to its shortest bond (to Au)", "isotope": "197Au", "quadrupole_coupling_size_MHz": 251, "highest_NQR_line_MHz": 129}, "Tl": {"Vzz_1e21_V_per_m2": 8.26, "asymmetry": 0.82}}}, "structure": {"cell": {"a": 11.969, "b": 7.114, "c": 8.835, "beta": 104.24}, "sites": [["Cs", "8f", 0.143, 0.1362, 0.1287], ["Au", "8f", 0.1456, 0.3564, 0.4933], ["Tl", "4e", 0, 0.5967, 0.25]], "relaxed_in": "r²SCAN", "starting_structure": "a calculated one from the Alexandria database"}, "ground_state": {"method": "r²SCAN", "program": "dft", "energy_above_hull_meV_per_atom": 46, "magnetic_order": "none"}, "notes_on_the_results": {"notes": ["By Löwdin's projections in the DFT code, Au's d orbitals hold 9.75 electrons, and dxy + dx²−y² − (dxz + dyz)/2 − dz² is −0.02, with z along the axis of Vzz. These counts move charge from anions to cations, so they compare only between sites with like neighbours, and to about 0.03 electron. A positive imbalance makes Vzz more positive, but uneven p orbitals, which aren't counted, often outweigh it.", "The gradient at Au is less sure than the known error says. Those of linear gold(I) were 11 to 38% too small, and those of square-planar gold(III) up to 1.9 mm/s off, most of all where the measured one is near zero.", "At Cs and Tl, a coarser mesh of k-points may change the gradient by up to a quarter, or by 0.04 × 10²¹ V/m² where it is small.", "Where the asymmetry is near 1, Vzz's sign and axis say little."]}, "run_times": {"this_property": ["r²SCAN single point with electric field gradients (10 atoms, 1,152 k-points): 2.7 min on 16 vCPUs (Intel Xeon).", "r²SCAN single point with electric field gradients on a coarser k-mesh as a check (10 atoms, 567 k-points): 2.7 min on 4 vCPUs (Intel Xeon).", "r²SCAN single point (10 atoms, 245 k-points): 20 s on 16 vCPUs (Intel Xeon).", "Together these used 60 vCPU-minutes."]}}